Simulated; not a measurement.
{"formula": "MnAlGe", "space_group": "Pnma", "property": "magnetic moments under pressure", "method": {"name": "r²SCAN, from cells of slightly less and more volume with the shape and atoms relaxed, at 0 K", "program": "dft", "known_error": "In our tests of r²SCAN on three strongly magnetic metals, the net moment's fall with pressure was within 12% of the measured one in two of them, but three times too small in YFe₂, and in 29 crystals whose d ln m/d ln V was 1 or more, another meta-GGA found no magnetic order in half, and typically differed by a factor of two in the rest."}, "notes": ["r²SCAN can give V, Cr or Mn moments that are too large, or that the real metal lacks, and may then make it far too soft. In one test, on ten metals in which a third or more of the atoms were of those elements and had at least 1 μB, three bulk moduli were 24 to 43% below the measured ones, and the rest within 18%.", "The remaining notes are on the crystal's structure and ground state.", "r²SCAN can give a metal moments that are too large, or that the real one lacks, and can choose the wrong order.", "r²SCAN's large moments on Mn made several metals' volumes over 5% too large in our tests."], "caution": "The crystal's structure or ground state is in some doubt; see the notes after the results.", "values": {"log_moment_slope_with_log_volume": 1.48, "hydrostatic_bulk_modulus_GPa": 71.0}, "structure": {"cell": {"a": 5.808, "b": 3.643, "c": 8.214}, "sites": [["Mn", "4c", 0.1203, 0.25, 0.2448], ["Al", "4c", 0.1298, 0.25, 0.5813], ["Ge", "4c", 0.1421, 0.25, 0.9018]], "relaxed_in": "r²SCAN", "starting_structure": "a calculated one from the Alexandria database"}, "ground_state": {"method": "r²SCAN", "program": "dft", "energy_above_hull_meV_per_atom": 136, "magnetic_order": "antiferromagnetic"}, "notes_on_the_results": {"notes": ["With 2% less and more volume (steps of 0.02 in ln V), and the shape and atoms relaxed, in the same magnetic order, the pressure changes by +1.50 and −1.34 GPa, which is a bulk modulus of 71.0 GPa. Each 1% of volume changes a by 0.27%, b by 0.38% and c by 0.35%.", "The integral of the spin density's size, which is 1.19 μB per atom, changes by −3.02% when squeezed and by +2.89% when stretched, so d ln m/d ln V is 1.48.", "The remaining notes are on the crystal's structure and ground state.", "Another structure of this formula, a measured one (COD 9008318) in space group P4/nmm, lies 117 meV per atom below the crystal."]}, "run_times": {"this_property": ["r²SCAN relaxation in a fixed cell, 8 runs (12 atoms, 550 k-points, spin-polarised): from 46 s (2 steps) to 89 s (5 steps) on 16 vCPUs (AMD EPYC), summing to 8.6 min."]}}